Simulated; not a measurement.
{"formula": "Fe2RhAu", "space_group": "P4/mmm", "property": "electric field gradients and quadrupole couplings", "method": {"name": "r²SCAN", "program": "dft", "known_error": "These runs use the DFT code's usual PAW data, as the ground state did."}, "notes": ["The gradients are for atoms at rest. Vzz is the tensor's principal value of largest size. A coupling is the size of eQVzz/h, for the isotope's tabulated quadrupole moment Q (Stone, IAEA, INDC(NDS)-0833, 2021).", "Spin–orbit coupling is left out, which can move the gradients at and beside Au. In our tests it moved some heavy elements' by next to nothing, and Bi's in Bi₂Se₃ by over half.", "The gradients are those of the magnetic state, whose order, uneven filling of the orbitals or slight distortion can give a site a gradient or an asymmetry that the structure's symmetry forbids. Where it makes a site's atoms differ, the largest is given. An NQR line leaves out the hyperfine field of that order, which would split it.", "The remaining notes are on the crystal's structure and ground state.", "r²SCAN puts the magnetic metals Cr, Fe and Co too low in energy beside many of their compounds, so one that has been made can seem unstable, most of all where that element is among its competing phases.", "The magnetic orders were compared without spin–orbit coupling, which is strong on Rh, and can change which is lowest.", "r²SCAN can give a metal moments that are too large, or that the real one lacks, and can choose the wrong order."], "caution": "Some of these results are doubtful; see the notes after them.", "structure": {"cell": {"a": 3.881, "c": 3.727}, "sites": [["Fe", "2e", 0, 0.5, 0.5], ["Rh", "1a", 0, 0, 0], ["Au", "1c", 0.5, 0.5, 0]], "relaxed_in": "r²SCAN", "starting_structure": "a calculated one from the Alexandria database"}, "values": {"sites": {"Fe": {"Vzz_1e21_V_per_m2": -3.4, "asymmetry": 0.64}, "Rh": {"Vzz_1e21_V_per_m2": 0.87, "asymmetry": 0.0}, "Au": {"Vzz_1e21_V_per_m2": 11.4, "asymmetry": 0.0, "Vzz_axis": "along c", "isotope": "197Au", "quadrupole_coupling_size_MHz": 151, "highest_NQR_line_MHz": 75.5}}}, "ground_state": {"method": "r²SCAN", "program": "dft", "energy_above_hull_meV_per_atom": 97, "magnetic_order": "ferromagnetic"}, "notes_on_the_results": {"notes": ["By Löwdin's projections in the DFT code, Au's d orbitals hold 9.60 electrons, and dxy + dx²−y² − (dxz + dyz)/2 − dz² is 0.00, with z along the axis of Vzz. These counts move charge from anions to cations, so they compare only between sites with like neighbours, and to about 0.03 electron. A positive imbalance makes Vzz more positive, but uneven p orbitals, which aren't counted, often outweigh it.", "The gradient at Au is less sure than the known error says. Those of linear gold(I) were 11 to 38% too small, and those of square-planar gold(III) up to 1.9 mm/s off, most of all where the measured one is near zero.", "At Fe and Rh, a coarser mesh of k-points may change the gradient by up to a quarter, or by 0.04 × 10²¹ V/m² where it is small."]}, "run_times": {"this_property": ["r²SCAN single point with electric field gradients (4 atoms, 17,640 k-points, spin-polarised): 51 s on 16 vCPUs (Intel Xeon).", "r²SCAN single point with electric field gradients on a coarser k-mesh as a check (4 atoms, 6,750 k-points, spin-polarised): 90 s on 4 vCPUs (Intel Xeon).", "r²SCAN single point (4 atoms, 3,718 k-points, spin-polarised): 2.7 min on 4 vCPUs (Intel Xeon).", "Together these used 30 vCPU-minutes."]}}